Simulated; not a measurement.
{"formula": "ZnO2", "space_group": "Pa-3", "property": "point defect", "of": {"defect": "Zn vacancy"}, "method": {"name": "r²SCAN supercell at one k-point, searched from several starting structures in PBEsol, corrected for its size, and set against HSE06's band edges", "program": "VASP 6.6.1, with our DFT code for the band edges and the permittivity, and pydefect 0.10.1 for the correction", "known_error": "This sort of defect wasn't checked systematically, but donors' levels deeper than 0.1 eV were 0.4 eV from measured ones on average, and anion vacancies' 0.6 eV; formation energies were 0.5 eV off for Schottky and Frenkel pairs, nearly all in halides, and a like calculation of neutral oxygen vacancies was 0.8 eV off."}, "notes": ["The remaining notes are on the crystal's structure and ground state.", "The gap in r²SCAN is typically 20 to 30% too narrow, by our tests."], "caution": "Some of these results are doubtful; see the notes after them.", "structure": {"cell": {"a": 4.873}, "sites": [["Zn", "4a", 0, 0, 0], ["O", "8c", 0.4122, 0.4122, 0.4122]], "relaxed_in": "r²SCAN", "starting_structure": "a calculated one from the Materials Project"}, "values": {"host_band_gap_eV": 4.47, "stable_charges": null, "transition_levels": [{"charges": "-1/-2", "above_valence_band_eV": null, "below_conduction_band_eV": null}], "formation_energy_with_fermi_level_at_valence_band_top_eV": {"-1": null, "-2": 3.83}, "formation_energy_with_fermi_level_in_mid_gap_eV": null, "growth_for_these_energies": {"chemical_potentials_from_elements_at_0_K_eV": {"Zn": -3.27}, "in_equilibrium_with": ["the phases into which the crystal would decompose, in its place", "solid ZnO from the Materials Project"]}}, "ground_state": {"method": "r²SCAN", "program": "our DFT code", "energy_above_hull_meV_per_atom": 213, "magnetic_order": "none"}, "notes_on_the_results": {"notes": ["Charges from +2 to −2 were calculated, in a supercell of 96 atoms whose images lie 9.7 Å apart. There, at one mean-value k-point, away from Γ, VASP relaxed 14 defect structures with PBEsol, and then, with r²SCAN, the best at each charge that the defect held. A relaxation stops, often at its first step in the second functional, once it is predicted to gain under 4 meV more in the first or 8 meV in the second, and that gain is counted. One that runs out of steps may have up to 50 meV left. The size correction (after Kumagai and Oba) uses a static permittivity of 9.9.", "Aligned by the mean electrostatic potential, HSE06's valence-band top lies 0.97 eV below r²SCAN's, and its conduction-band bottom 0.65 eV above r²SCAN's, whose gap is 2.86 eV with the supercell's settings. Unless it is said below, a deep level stays put while those edges move, so its depth changes by that edge's shift.", "The level (−1/−2) isn't settled: at a charge of −1, its hole might trap itself in so polar a crystal, and no distortion that would trap it was calculated. At a charge of 0 the hole has a wide orbital made of the band's own states, so that hole's energy is counted from the valence-band top, and moves with it from r²SCAN to HSE06.", "At a charge of 0, with two unpaired electrons, its 6 nearest O (at first 2.10 Å away) move about 0.1 Å outwards. At a charge of −2, its 6 nearest O (at first 2.10 Å away) move about 0.1 Å outwards.", "By these energies the crystal can't form from O₂ at 1000 K and 1 bar (−1.10 eV for O), so, of the growths that its competing phases allow, the one that needs the least of that gas is taken, whether or not it is the best. These energies put the crystal 204 meV per atom above its competing phases of other formulas, so it is taken as level with them, which narrows the chemical potentials' range or fixes them.", "These further numbers aren't settled. A state at a charge of −1 isn't counted, since a carrier might trap itself more deeply. If it is counted, then by r²SCAN's own states, at +2, +1, 0, −1 and −2, (0/−1) lies 0.12 eV above the valence-band top, and (−1/−2) lies 0.38 eV above the valence-band top. A carrier in a wide orbital is counted from its band edge there, and moves with it from r²SCAN to HSE06. The energy of so spread a hole depends on the cell. At its one k-point, the perfect crystal's highest filled level lies 0.25 eV below the valence-band top.", "A separate search, for the crystal's doping limits, found this defect lower, with a formation energy at the valence-band top of 5.93 eV at a charge of −3 and 8.44 eV at −4. So which charges are stable isn't settled, nor is any level or energy that this undercuts. Two or more of the vacancy's holes can bond the anions around it in many ways, and the search began from few of those. In our tests on cations' vacancies a wider one lowered some states by over 1 eV, and changed the stable charges of 25 of 38, mostly by adding a positive one low in the gap. So at the charges that hold that many holes the energy may be too high, and a stable charge or a level may be missing or wrong. Whether a charge more positive than −1 is stable isn't known, since that turns on an energy that this method can't give.", "These numbers aren't settled, and are only for information. The charges that came out stable are 0, −1 and −2. With the Fermi level at the valence-band top, the formation energy came out at 4.21 eV at a charge of +2, 3.65 eV at +1, 3.34 eV at 0 and 3.58 eV or less at −1. A bound isn't a run's energy, but that of the next charge with a weakly bound carrier added. In mid-gap the formation energy came out at −0.64 eV.", "With the Fermi level less than 2.55 eV below the conduction-band bottom its energy is below zero, so it would form until it had pushed the Fermi level back. No growth is in equilibrium with so unstable a crystal. Its own atoms' chemical potentials are on average 0.20 eV higher than those that are used, and one element's may be several times that, which would shift the formation energies, but not the levels.", "Each charge's spin was chosen in PBEsol, at a k-point that splits degenerate levels, so a higher one may be the true one. HSE06 often makes so wide a gap too narrow, by a few tenths of an eV or, in the widest, by over 2 eV, so levels may lie further from one edge or both than is given, and one just inside the true gap may be missed. The edges' error also passes into the formation energies of charged states, and of those with a shallow or localised carrier.", "The remaining notes are on the crystal's structure and ground state.", "Learned potentials relaxed some other structures of this formula and put them higher, and DFT didn't calculate them, so one may still be lower."]}, "run_times": {"this_property": ["Our DFT code, r²SCAN single point (12 atoms, 5×5×5 k-mesh): 4 s on 4 vCPUs (AMD EPYC).", "Our DFT code, HSE06 single point with band energies, 2 runs (12 atoms, 5×5×5 k-mesh): 24 s (bands at 1 k-point) and 27 s (bands at 2 k-points) on 16 vCPUs.", "Our DFT code, r²SCAN single point with band energies (12 atoms, 250 k-points, bands at 4 k-points): 5 s on 4 vCPUs (AMD EPYC).", "Our DFT code, r²SCAN DFPT Γ-point phonons, permittivity and Born charges with their ground state (12 atoms, 5×5×5 k-mesh, further k-points of its own for the field's response): 15 s on 16 vCPUs (AMD EPYC).", "pydefect, finite-size charge corrections, 14 runs: 2 to 4 s each on 4 vCPUs (AMD EPYC), summing to 43 s.", "Its runs, timed or not, include those on the perfect crystal, and any on an element, but not those behind its hull of competing phases."]}}